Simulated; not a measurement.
{"formula": "C2H14F2Fe2N2O10S2", "space_group": "P-1", "property": "refractive index and optical absorption", "method": {"name": "r²SCAN+U+rVV10 by independent particles, moved to HSE06's gap, without excitons, local fields, phonons or spin–orbit coupling", "program": "dft", "known_error": "We have no test on magnets, and in our tests on 54 other crystals with direct gaps over 1.2 eV, it missed the refractive index measured below the gap by 3% on average."}, "notes": ["In a magnet one shift for all transitions is crude, and those within an ion's own shell, which colour many such crystals, are missing. Local fields would lower the index and the absorption most for light polarised perpendicular to its layers. In our tests on four layered semiconductors, that index less the one within the layers was 0.2 to 0.6 too high, so a large birefringence may be half the real one, and a small one many times too small or of the wrong sign.", "The onsets share the error of HSE06's gap. In our tests on 44 magnetic insulators of 3d metals, HSE06 missed the measured gap, mostly an edge of absorption, by 0.7 eV on average, and was usually too wide.", "The remaining notes are on the crystal's structure and ground state.", "In our tests on oxides, the gap in r²SCAN with a U missed measured ones by 0.5 eV on average, and was about as often too wide as too narrow.", "r²SCAN+U+rVV10 can choose the wrong magnetic order, or give one to a crystal that really has none."], "values": {"refractive_index_at_long_wavelengths": 1.59, "electronic_permittivity": 2.54, "refractive_index_at_589_nm": 1.61, "refractive_index_at_589_nm_by_polarisation": {"at 7° from c": 1.6, "nearly perpendicular to the bc plane": 1.61, "at 12° from b": 1.62}, "birefringence_at_long_wavelengths": 0.02, "birefringence_at_589_nm": 0.021, "abbe_number": 70, "onset_of_direct_absorption_at_1_per_μm_eV": 5.98, "onset_above_band_gap_eV": 1.59, "onset_of_direct_absorption_at_10_per_μm_eV": 7.76, "direct_absorption_at_589_nm_per_μm": 0, "efficiency_of_an_ideal_solar_cell_0.5_μm_thick_by_direct_absorption_percent": 0.0}, "structure": {"cell": {"a": 4.958, "b": 7.272, "c": 9.082, "alpha": 72.37, "beta": 85.72, "gamma": 72.39}, "sites": [["N", "2i", 0.0864, 0.219, 0.5484], ["H", "2i", 0.07, 0.7882, 0.5175], ["H", "2i", 0.1106, 0.1062, 0.652], ["H", "2i", 0.1922, 0.5613, 0.3651], ["H", "2i", 0.1673, 0.4176, 0.6538], ["H", "2i", 0.277, 0.194, 0.4919], ["H", "2i", 0.4602, 0.9494, 0.1695], ["H", "2i", 0.4708, 0.7414, 0.1533], ["Fe", "1a", 0, 0, 0], ["Fe", "1c", 0, 0.5, 0], ["C", "2i", 0.0091, 0.4187, 0.5762], ["O", "2i", 0.2874, 0.9033, 0.8256], ["O", "2i", 0.2483, 0.3133, 0.2056], ["O", "2i", 0.3548, 0.5477, 0.8524], ["O", "2i", 0.343, 0.8613, 0.1746], ["O", "2i", 0.3887, 0.7834, 0.6014], ["S", "2i", 0.4456, 0.7267, 0.77], ["F", "2i", 0.0856, 0.2577, 0.9263]], "relaxed_in": "r²SCAN+U+rVV10 (U = 2.5 eV on Fe)", "starting_structure": "a measured one from the Crystallography Open Database"}, "ground_state": {"method": "r²SCAN+U+rVV10", "program": "dft", "energy_above_hull_meV_per_atom": 52, "magnetic_order": "ferrimagnetic"}, "notes_on_the_results": {"notes": ["Every transition is moved up by 0.73 eV, which makes the least direct gap 4.42 eV, as in HSE06. The band gap in HSE06 is 4.39 eV, and without a phonon or the flip of a spin nothing is absorbed between the two.", "The transition across r²SCAN+U+rVV10's least direct gap, at Γ, is forbidden or nearly so: its Kane energy 2|p|²/m is under 0.01 eV. No transition at that point up to 3.0 eV higher has a mean Kane energy of 1 eV.", "Direct absorption that is under 1 per μm, but can still matter in a thick piece, begins at the least direct gap of 4.42 eV.", "Some polarisation reaches 1 per μm at 5.95 eV, and at 6.80 eV all of them do, a spread of 0.85 eV. The first polarisation lies at 10° from b and the last at 40° from c, 87° apart. In between, the strongest absorption falls back to 1.1 per μm, at 6.38 eV.", "Up to 11 eV, the mean ε₂, smoothed, has a peak of 0.54 at 7.8 eV.", "The remaining notes are on the crystal's structure and ground state.", "Its opposed Fe moments are equal, as in an antiferromagnet, and it counts as ferrimagnetic only because no symmetry relates their sites."]}, "run_times": {"this_property": ["HSE06 single point with band energies (34 atoms, 24 k-points, bands at 7 k-points, spin-polarised): 77 s on 16 vCPUs (AMD EPYC).", "r²SCAN+U+rVV10 single point with independent-particle optics, 2 runs (34 atoms, 140 k-points, spin-polarised): 1.8 min (1 k-point for the optics, 60 empty bands) and 9.4 min (87 empty bands) on 16 vCPUs (AMD EPYC).", "Together these used 3.3 vCPU-hours."]}}